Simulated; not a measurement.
{"formula": "Cu2CdGeS4", "space_group": "Pmn2_1", "property": "point defect", "of": {"defect": "In on Cd's site"}, "method": {"name": "r²SCAN supercell at one k-point, searched from several starting structures in PBEsol, corrected for its size, and set against HSE06's band edges", "program": "VASP 6.6.1, with our DFT code for the band edges and the permittivity, and pydefect 0.10.1 for the correction", "known_error": "Twenty donors' levels were 0.15 eV from measured ones on average, but the seven deeper than 0.1 eV were 0.4 off and the worst 1.4; formation energies were 0.5 eV off for Schottky and Frenkel pairs, nearly all in halides, and a like calculation of neutral oxygen vacancies was 0.8 eV off."}, "notes": ["Charges from +1 to −1 were calculated, in a supercell of 64 atoms whose images lie 11.9 Å apart. There, at one mean-value k-point, away from Γ, VASP relaxed nine defect structures with PBEsol, and then, with r²SCAN, the best at each charge that the defect held. A relaxation stops, often at its first step in the second functional, once it is predicted to gain under 4 meV more in the first or 8 meV in the second, and that gain is counted. One that runs out of steps may have up to 50 meV left. The size correction (after Kumagai and Oba) uses a static permittivity of 9.8 to 10.7 by axis.", "Only the nearest neighbours are listed, so longer bonds may be left out.", "The remaining notes are on the crystal's structure and ground state.", "r²SCAN puts Cu's and Ag's filled d levels too high, so such a compound's gap is typically 0.6 to 1.1 eV too narrow, and can close."], "caution": "Some of these results are doubtful; see the notes after them.", "structure": {"cell": {"a": 7.698, "b": 6.536, "c": 6.293}, "sites": [["Cu", "4b", 0.2494, 0.172, 0], ["Cd", "2a", 0, 0.3423, 0.498], ["Ge", "2a", 0, 0.6776, 0.9958], ["S", "2a", 0, 0.3451, 0.9027], ["S", "2a", 0, 0.7047, 0.3523], ["S", "4b", 0.2304, 0.8449, 0.863]], "relaxed_in": "r²SCAN", "starting_structure": "a measured one from the Crystallography Open Database"}, "values": {"host_band_gap_eV": 1.67, "stable_charges": [1, 0], "transition_levels": [{"charges": "+1/0", "above_valence_band_eV": 1.57, "below_conduction_band_eV": 0.1}], "formation_energy_with_fermi_level_at_valence_band_top_eV": {"+1": -0.36, "0": 1.21, "-1": 2.89}, "formation_energy_with_fermi_level_in_mid_gap_eV": 0.47, "growth_for_these_energies": {"favours_the_defect": "most", "chemical_potentials_from_elements_at_0_K_eV": {"In": -0.92, "Cd": -0.88}, "in_equilibrium_with": ["elemental Ge", "solid Cu₅Ge₂S₇ (structure by analogy)", "solid CdIn₂S₄ from the Materials Project", "solid CuInS₂ from the Materials Project"]}, "unpaired_electrons": {"+1": 0, "0": 1}}, "ground_state": {"method": "r²SCAN", "program": "our DFT code", "energy_above_hull_meV_per_atom": 0, "magnetic_order": "none"}, "notes_on_the_results": {"notes": ["Aligned by the mean electrostatic potential, HSE06's valence-band top lies 0.69 eV below r²SCAN's, and its conduction-band bottom 0.16 eV above r²SCAN's, whose gap is 0.83 eV with the supercell's settings. Unless it is said below, a deep level stays put while those edges move, so its depth changes by that edge's shift.", "No negative state was found to be stable in the gap (though the crossing (0/−1) lies only 0.01 eV inside the conduction band).", "At a charge of +1, it has 4 S at 2.51 Å, where Cd had 4 S at 2.55 Å. At a charge of 0, with one unpaired electron and 34% of the atoms' spin on one In, it has 4 S at 2.64 Å, where Cd had 4 S at 2.55 Å.", "At a charge of −1 it or the atoms near it can rearrange, but the best such structure that was found misses being stable by 0.01 eV where it comes nearest: it has 4 S at 2.85 to 2.91 Å, where Cd had 4 S at 2.55 Å, and lies 0.3 Å off the site.", "These further numbers aren't settled. At a charge of 0 the search for a trapped electron found one that is bound by 0.07 eV, but only 22% of it lies on its leading atom. The distortion that traps the electron costs 0.43 eV, so that its light would peak at 1.18 eV.", "With the Fermi level less than 0.36 eV above the valence-band top its energy is below zero, so it would form until it had pushed the Fermi level back."]}, "run_times": {"this_property": ["Our DFT code, r²SCAN single point (16 atoms, 36 k-points): 9 s on 4 vCPUs (AMD EPYC).", "Our DFT code, HSE06 single point (16 atoms, 54 k-points): 75 s on 16 vCPUs (AMD EPYC).", "Our DFT code, r²SCAN single point with band energies (16 atoms, 64 k-points, bands at 4 k-points): 14 s on 4 vCPUs (AMD EPYC).", "Our DFT code, r²SCAN DFPT Γ-point phonons, permittivity and Born charges with their ground state (16 atoms, 72 k-points, 504-point k-mesh for the density and further k-points of its own for the field's response): 3.0 min on 16 vCPUs (AMD EPYC).", "pydefect, finite-size charge corrections, 11 runs: 1 to 3 s each on 4 vCPUs, summing to 23 s.", "Its runs, timed or not, include those on the perfect crystal, and any on an element, but not those behind its hull of competing phases."]}}